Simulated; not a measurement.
{"formula": "Ni2PdPt6", "space_group": "C2/m", "property": "band gap", "method": {"name": "HSE06, without phonons or spin–orbit coupling", "program": "dft", "known_error": "In our tests HSE06 closed several narrow gaps, of up to 0.3 eV, and an optical one of 0.75 eV. A zero can also be false where the real crystal has a lower symmetry."}, "notes": ["The remaining notes are on the crystal's structure and ground state.", "r²SCAN can give a metal moments that are too large, or that the real one lacks, and can choose the wrong order."], "values": {"band_gap_eV": 0.0}, "structure": {"cell": {"a": 14.162, "b": 2.747, "c": 8.197, "beta": 125.06}, "sites": [["Ni", "4i", 0.3352, 0, 0.6669], ["Pd", "2a", 0, 0, 0], ["Pt", "4i", 0.0053, 0, 0.3348], ["Pt", "4i", 0.3234, 0, 0.3407], ["Pt", "4i", 0.3347, 0, 0.9983]], "relaxed_in": "r²SCAN", "starting_structure": "a calculated one from the Alexandria database"}, "ground_state": {"method": "r²SCAN", "program": "dft", "energy_above_hull_meV_per_atom": 5, "band_gap_eV": 0.0, "band_gap_with_spin_orbit_eV": 0.0, "magnetic_order": "antiferromagnetic"}, "run_times": {"this_property": ["HSE06 single point with band energies (18 atoms, 60 k-points, bands at 7 k-points, spin-polarised): 87 s on 32 vCPUs (AMD EPYC).", "HSE06 single point (18 atoms, 60 k-points, spin-polarised): 89 s on 16 vCPUs (AMD EPYC).", "Together these used 70 vCPU-minutes."]}}